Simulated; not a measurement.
{"formula": "Ta2Ru3Pt3", "space_group": "Pmmm", "property": "optical response and colour of a metal", "method": {"name": "r²SCAN", "program": "dft", "known_error": "In our tests on 21 metals, its reflectance near 633 nm missed the measured one by 4 percentage points in the median, but by 19 to 28 in copper, TiN and AuAl₂, and in an earlier test by 38 in VN."}, "notes": ["The spectrum is that of independent particles, without local fields or spin–orbit coupling. The free electrons' damping isn't calculated, but taken as 0.1 eV. The transitions between bands are smeared by 0.1 eV, and their lifetimes, which would smooth peaks and dips, are left out.", "A reflectance is a flat surface's at normal incidence, and the colour is that of its mirror reflection in daylight. They and ε are means over polarisations. The film is free-standing and has that mean ε, and the sunlight is AM1.5G. The sphere is far smaller than the wavelength, and a value for a range is a mean over photon energy.", "The lowest plasmon is taken as the first energy at which ε₁ rises through zero with an ε₂ under 2, or under 5 if that zero is sharp. The strongest peak of energy loss can lie far higher. Over 8 eV ε₁ often grazes zero, so the plasmon can be many eV wide, and another zero could have counted. Its energy hasn't been tested against measurement."], "structure": {"cell": {"a": 3.9, "b": 3.985, "c": 7.673}, "sites": [["Ta", "2q", 0, 0, 0.243], ["Ru", "1b", 0.5, 0, 0], ["Ru", "1d", 0.5, 0, 0.5], ["Ru", "1e", 0, 0.5, 0], ["Pt", "1g", 0, 0.5, 0.5], ["Pt", "2t", 0.5, 0.5, 0.2491]], "relaxed_in": "r²SCAN", "starting_structure": "a calculated one from the Alexandria database"}, "values": {"unscreened_plasma_energy_of_free_electrons_eV": 4.89, "least_unscreened_plasma_energy_over_polarisations_eV": 3.9, "polarisation_of_plasmon_and_onset": "along b", "lowest_plasmon_eV": 13.79, "interband_onset_eV": null, "reflectance_percent": {"450 nm": 61, "550 nm": 61, "633 nm": 59, "650 nm": 59}, "permittivity_at_633_nm": {"ε1": 19, "ε2": 39}, "interband_ε2": {"0.5 eV": 39, "0.75 eV": 32, "1 eV": 32, "1.25 eV": 28, "1.5 eV": 27, "2 eV": 39, "3 eV": 33, "5 eV": 12}, "colour_CIELAB": {"L*": 82, "a*": -1, "b*": 0, "C*": 1}, "sunlight_absorbed_by_an_opaque_piece_percent": 40, "daylight_through_a_10_nm_film_percent": 9, "width_of_hyperbolic_range_eV": 0.0, "absorption_of_a_small_sphere_in_water_um2_per_um3": {"400 to 700 nm": 6.6, "700 to 1350 nm": 3.3}, "mean_interband_ε2_from_800_to_2500_nm": 31}, "ground_state": {"method": "r²SCAN", "program": "dft", "energy_above_hull_meV_per_atom": 0, "magnetic_order": "none"}, "notes_on_the_results": {"notes": ["The free electrons' plasma energy is 4.89 eV (5.1 along a, 5.6 along b and 3.9 along c). The plasmon is given for light polarised along b, where the crystal conducts best. That polarisation's ε₁ first rises through zero at 1.40 eV, but with an ε₂ of 23 that is too damped to count as a plasmon. The lowest zero that is sharp, or has little loss, is the plasmon at 13.79 eV.", "Up to 8 eV, the mean ε₂ of the transitions between bands has a local peak of 41 at 2.2 eV. For light polarised along b, the ε₂ of the transitions between bands is already over 1 at 0.3 eV, the lowest energy that is looked at, so no onset is given. A clear window, in which it stays under 1 just above the plasmon, is looked for only where the plasmon lies under 5 eV.", "At 633 nm, depending on the polarisation, it reflects 59% along a, 55% along b and 64% along c, a contrast of 9 points.", "The absorption of a small sphere of it in water has no strong, clear peak between 0.5 and 5 eV, but rises to 39 μm² per μm³ by 5 eV. The sphere's plasmon needs ε₁ near −3.5 and a small ε₂.", "From 0.63 eV to 1.40 eV, ε₁ is negative for one polarisation and positive for another, and that is the widest of several such stretches. But to count as hyperbolic it has to be larger in size than ε₂ in both, and no such range is 0.05 eV wide. Within that stretch it comes nearest at 0.75 eV, where ε is −7.3 + 30i along a, −16 + 47i along b and 12 + 34i along c."]}, "run_times": {"this_property": ["r²SCAN single point with independent-particle optics (8 atoms, 540 k-points, 270-point k-mesh for the optics, 143 bands, k·p interpolation between the k-points): 1.9 min on 4 vCPUs (AMD EPYC)."]}}